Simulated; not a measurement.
{"formula": "BaHCl3", "space_group": "P2_1/c", "property": "orbital make-up of the electronic states", "method": {"name": "r²SCAN+rVV10, with Löwdin's projections of the states", "program": "our DFT code", "known_error": "In our tests on 61 crystals, our DFT code and VASP agreed within 0.05 eV on a centre and 1 point on a share nine times in ten, but another choice of orbitals often changes a share by 10 to 60% of itself, and typically moves a centre by 0.1 eV, or by 0.3 for an early metal's d and 0.7 for a metal's p."}, "notes": ["Our DFT code projects the states on free atoms' orbitals, made orthogonal by Löwdin's method, and our own script averages over energy, so counts and shares are approximate.", "A shell's centre is the mean energy of the middle 80% of its filled states, over all its element's atoms, and its marks are the means around their 10% and 90% points. Its count includes its share of the bonds, so a formally empty shell has one too.", "Energies are from the valence-band top, and states are counted down to −12 eV, or −17 for Ba 5p and Cl 3p. A shell may have gaps between its marks, so its centre is a mean and needn't be a level. Weight in a distant band can pull a mark far out, and the centre too.", "The shares of the highest filled and the lowest empty state are means over any states that are degenerate with them. Those within 0.3 eV can differ, since a flatter band nearby can outweigh that state.", "The empty d shell of Ba is projected on for the shares, and not for the counts.", "The d shell of Ba is wide enough to take in part of the neighbours' states, so its weight in the filled states can be too high.", "These states are calculated without spin–orbit coupling, which would split Ba 5p.", "The remaining notes are on the crystal's structure and ground state.", "The gap of a halide in r²SCAN+rVV10 is typically 25 to 35% too narrow, by our tests."], "caution": "Some of these results are doubtful; see the notes after them.", "values": {"filled_shells": {"Ba 5p": {"electrons_per_atom": 6.0, "centre_eV": -10.43, "lower_mark_eV": -10.8, "upper_mark_eV": -10.1}, "H 1s": {"electrons_per_atom": 0.5, "centre_eV": -5.22, "lower_mark_eV": -5.3, "upper_mark_eV": -4.8}, "Cl 3p": {"electrons_per_atom": 5.6, "centre_eV": -1.2, "lower_mark_eV": -3.5, "upper_mark_eV": -0.3}}, "shares_within_0.3_eV_of_the_valence_band_top_percent": {"Cl 3p": 97, "Ba 5d": 2, "the rest": 1}, "shares_within_0.3_eV_of_the_conduction_band_bottom_percent": {"Ba 5d": 37, "H 1s": 7, "Cl 3p": 5, "the rest": 50}, "shares_of_the_highest_filled_state_percent": {"Cl 3p": 99, "Ba 5d": 1}, "shares_of_the_lowest_empty_state_percent": {"Ba 5d": 16, "H 1s": 9, "Cl 3p": 4, "the rest": 71}}, "structure": {"cell": {"a": 6.714, "b": 8.369, "c": 10.975, "beta": 124.55}, "sites": [["Ba", "4e", 0.164, 0.1223, 0.2387], ["H", "4e", 0.2747, 0.5606, 0.109], ["Cl", "4e", 0.1088, 0.1709, 0.9445], ["Cl", "4e", 0.2936, 0.6587, 0.9652], ["Cl", "4e", 0.334, 0.0005, 0.7428]], "relaxed_in": "r²SCAN+rVV10", "starting_structure": "a calculated one from the Alexandria database"}, "ground_state": {"method": "r²SCAN+rVV10", "program": "our DFT code", "energy_above_hull_meV_per_atom": 41, "magnetic_order": "none"}, "notes_on_the_results": {"notes": ["The highest energy at which Ba 5p holds most of the states is −9.84 eV, and the next band begins 4.45 eV above that.", "The rest of the states lies in shells that aren't named, such as most elements' outer s, or in no orbital, as between the atoms. At the conduction-band bottom it is so large that the named shells are a poor description. Most metals' empty p shells aren't projected on, so their neighbours' counts and shares take in part of that weight."]}, "run_times": {"this_property": ["Our DFT code, r²SCAN+rVV10 single point with density of states, 2 runs (20 atoms, 36 k-points, 378-point k-mesh for the density of states): 54 to 73 s each on 16 vCPUs (Intel Xeon).", "Of these, the runs added for the analysis of the shells (methods run: r²SCAN+rVV10) used 14 vCPU-minutes.", "Of these, the runs added for the analysis of the band edges (methods run: r²SCAN+rVV10) used 19 vCPU-minutes.", "A calculation may also rest on runs that weren't added for it."]}}